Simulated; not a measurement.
{"formula": "Eu5Ru2O12", "space_group": "C2/m", "property": "Mössbauer parameters", "of": {"nucleus": "99Ru"}, "method": {"name": "r²SCAN", "program": "dft", "known_error": "In our tests its isomer shifts missed 11 measured ones by 0.06 mm/s on average, of a range of 1.9."}, "notes": ["The parameters are for atoms at rest. Velocities are for the γ ray of 89.4 keV. The coupling is eQVzz, for the excited level's tabulated quadrupole moment Q of +231 mb (Stone, IAEA, INDC(NDS)-0833, 2021).", "The hyperfine field rests on the calculated magnetic order, leaves out its orbital and dipolar parts, which can be as large, and isn't given as a value. In our tests on two oxides, with parallel spins, it was 0.9 and 2.9 times the measured one.", "The isomer shift is against Ru metal, from the density at the nucleus by a straight line that is fitted to the measured shifts of 11 sites. Four of those are complex ions, which we calculated in salts of our own choice. We haven't compared this nucleus's calculated couplings with measured ones.", "Spin–orbit coupling is left out, which can move the gradients at and beside Eu. In our tests it moved some heavy elements' by next to nothing, and Bi's in Bi₂Se₃ by over half.", "The gradients are those of the magnetic state, whose order, uneven filling of the orbitals or slight distortion can give a site a gradient or an asymmetry that the structure's symmetry forbids.", "The gradient at Ru depends on how its open d shell is filled, which spin–orbit coupling, left out here, can change. In our tests on four salts of Fe with nearly degenerate d orbitals, the splittings were mostly 1.6 to 3 times too large.", "Where the asymmetry is near 1, the signs and Vzz's axis say little.", "The remaining notes are on the crystal's structure and ground state.", "r²SCAN puts Eu's filled 4f levels too high, which narrows the gap of a compound of divalent Eu or closes it, and its volume can be 5% too small. It also binds trivalent Eu too weakly, by about 0.6 eV for each Eu atom beyond its usual error, in our test against measurement.", "Beside the open 4f shell of trivalent Ce, Eu or Yb, the gap in r²SCAN usually opens at the 4f levels, and was 4 to 8 times too narrow in our tests on five oxides.", "r²SCAN can choose the wrong magnetic order, or give one to a crystal that really has none."], "caution": "The crystal's structure or ground state is in some doubt; see the notes after the results.", "values": {"sites": {"Ru": {"isomer_shift_mm_per_s": -0.08, "quadrupole_coupling_mm_per_s": -0.14, "Vzz_1e21_V_per_m2": -1.81, "asymmetry": 0.94, "Vzz_axis": "towards a neighbouring O", "contact_hyperfine_field_T": null}}}, "structure": {"cell": {"a": 12.561, "b": 5.849, "c": 7.495, "beta": 107.53}, "sites": [["Eu", "2a", 0, 0, 0], ["Eu", "4i", 0.3061, 0, 0.1427], ["Eu", "4i", 0.3112, 0, 0.6693], ["Ru", "4h", 0, 0.2357, 0.5], ["O", "4i", 0.0006, 0, 0.6878], ["O", "4i", 0.4993, 0, 0.3248], ["O", "8j", 0.1542, 0.2503, 0.0761], ["O", "8j", 0.1605, 0.2573, 0.5797]], "relaxed_in": "r²SCAN", "starting_structure": "a calculated one from the Open Quantum Materials Database"}, "ground_state": {"method": "r²SCAN", "program": "dft", "energy_above_hull_meV_per_atom": 0, "magnetic_order": "antiferromagnetic"}, "notes_on_the_results": {"notes": ["At Ru the calculation gives a contact hyperfine field of size 41.0 T.", "By Löwdin's projections, Ru's d orbitals hold 6.10 electrons, and dxy + dx²−y² − (dxz + dyz)/2 − dz² is +0.22, with z along the axis of Vzz. These counts move charge from anions to cations, so they compare only between sites with like neighbours, and to about 0.03 electron. A positive imbalance makes Vzz more positive, but uneven p orbitals, which aren't counted, often outweigh it.", "The remaining notes are on the crystal's structure and ground state.", "Its Eu has a moment of about 6 μB, which marks it as trivalent, or nearly so. The real trivalent ion has no moment in its ground state, since its orbital moment, which is left out here, cancels its spin. r²SCAN also puts its one empty majority-spin 4f level at or just above the Fermi level, which closes any real gap or makes it far too narrow.", "In its magnetic order, a distortion strains the crystal by up to 0.7% and shifts atoms by up to 0.03 Å, which is averaged out in the structure that is given.", "The ground state leaves out spin–orbit coupling, which is strong on Ru, and can change or remove the moments, and with them the order and any gap."]}, "run_times": {"this_property": ["r²SCAN single point with electric field gradients (38 atoms, 120 k-points, spin-polarised): 5.7 min on 16 vCPUs (AMD EPYC).", "r²SCAN single point (38 atoms, 120 k-points, spin-polarised): 7.5 min on 16 vCPUs (AMD EPYC).", "Together these used 3.5 vCPU-hours."]}}